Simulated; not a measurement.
{"material": "amorphous Sb₂₉Ge₁₈S₃₁Te₂₂", "family": "selector and phase-change alloys", "design": {"base": "Sb", "second": "Te", "second_percent": 22, "third": "S", "third_percent": 31, "fourth": "Ge", "fourth_percent": 18}, "nominal_atomic_percent": {"Ge": 18.0, "S": 31.0, "Sb": 29.0, "Te": 22.0}, "method": "One cell of this glass, which learned potentials quenched from the melt and DFT then relaxed. One cell's values scatter about the glass's. The melts were cooled under a load, which was chosen to bring six trial glasses near their measured densities. So fast a quench leaves more disorder than a real glass has, and the composition may really crystallise or unmix. VASP then calculated the cells in r²SCAN+rVV10 at one k-point, without spin. A cell counts as relaxed if no force is over 0.15 eV/Å. A learned potential proposes how the ions follow a strain or a field, and directions in which it slides are pinned. That can leave one cell's modulus a fifth too high. The moduli are Voigt's averages, an upper bound. Neighbours are counted within 0.4 Å of the sum of their covalent radii but not across four-membered rings, and their means are over the atoms. The mean bond length averages each kind of bond's median. The formation energy is from the elements' crystals and molecules, whose runs had their own cutoff and k-meshes, with no correction. The electrons' responses are plain r²SCAN's. The spectrum is of independent electrons on a finer mesh, with the empty bands raised by HSE06's shift. Tauc's line is fitted where α is 100,000 to 400,000 per cm. The index is at 1550 nm, from that spectrum alone. The index leaves out the defects' absorption, below the Tauc gap or under 0.25 eV in r²SCAN. A nearly gapless cell's index can be a fifth from the others'.", "check_against_measurements": {"summary": "Against measurements on chalcogenide films and glasses, this method's mean error, and its root-mean-square error in a change, were: density 3% low and 4% (32 cases, and 1 with no value); Young's modulus 14% low and 20% (32 cases); index 7% high and 11% (18 cases); dielectric constant κ 4% high and 24% (8 cases, and 2 with no value); Tauc gap 22% low and 29% (27 cases). Over amorphous materials of all sorts, they were 1% high and 2% for 50 bond lengths, and 1% high and 13% for 53 coordination numbers. Between like materials the Tauc gap did no better than predicting no change. There were too few cases to judge dielectric constant κ. No formation energy or thermal conductivity was compared.", "properties": {"density": {"bar": "met", "least_change_taken_as_resolved": "10%"}, "Young's modulus": {"bar": "missed, with an error in a change of 20%, against a bar of 13% and 44% for predicting no change", "least_change_taken_as_resolved": "22%"}, "refractive index": {"bar": "missed, with an error in a change of 11%, against a bar of 3.5% and 22% for predicting no change", "least_change_taken_as_resolved": "13%"}, "mean bond length": {"bar": "missed, with an error in a change of 2.7% among films, against a bar of 2% and 22% for predicting no change", "least_change_taken_as_resolved": "4%"}, "mean coordination number": {"bar": "missed, with an error in a change of 13% (15% among films), against a bar of 10% and 69% for predicting no change", "least_change_taken_as_resolved": "17%"}}, "failed": {"Tauc gap, between like materials": "an error in a change of 29%, against a bar of 9% and 24% for predicting no change"}}, "atoms_in_the_cell": {"Ge": 18, "S": 30, "Sb": 28, "Te": 22}, "density_g_per_cm3": 4.763, "youngs_modulus_gpa": 23.782, "mean_coordination": 2.673, "mean_bond_length_angstrom": 2.589, "formation_energy_ev_per_atom": -0.093, "static_dielectric_constant": 20.675, "refractive_index": 3.683, "tauc_gap_ev": 0.865, "bulk_modulus_gpa": 16.64, "shear_modulus_gpa": 9.424, "electronic_dielectric_constant": 11.823, "hse06_gap_between_levels_at_gamma_ev": 0.864, "failures": [], "structure_from_the_learned_potential": {"cubic_cell_side_angstrom": 14.292, "positions_angstrom": {"Ge": [[1.379, 2.104, 6.829], [7.821, 0.204, 6.472], [12.62, 1.562, 11.758], [2.872, 8.382, 7.486], [5.046, 13.348, 9.185], [13.533, 13.3, 1.776], [10.825, 12.727, 7.2], [0.652, 7.756, 6.474], [6.513, 0.983, 13.595], [6.734, 1.369, 2.696], [8.895, 0.462, 9.692], [2.764, 12.007, 7.003], [10.724, 9.666, 9.136], [9.421, 4.663, 3.396], [4.971, 12.033, 12.643], [1.516, 7.88, 11.125], [1.11, 0.589, 8.875], [12.508, 8.251, 6.304]], "S": [[2.141, 0.852, 5.136], [9.91, 0.649, 7.561], [0.097, 6.293, 12.0], [10.616, 0.959, 12.543], [12.002, 6.506, 7.709], [9.194, 3.855, 7.647], [0.986, 12.763, 8.138], [5.814, 13.92, 3.769], [7.389, 9.154, 1.102], [6.755, 0.645, 8.623], [1.013, 7.279, 4.29], [7.474, 2.82, 12.765], [3.117, 4.841, 12.904], [5.591, 10.444, 4.003], [6.175, 6.332, 13.049], [4.393, 13.508, 6.963], [7.842, 0.281, 0.986], [6.255, 4.309, 9.891], [11.933, 13.328, 5.21], [3.613, 10.349, 8.266], [13.135, 12.686, 13.919], [1.267, 14.198, 1.817], [4.473, 1.375, 14.281], [5.59, 4.431, 4.194], [6.503, 13.635, 12.066], [10.771, 11.393, 2.186], [2.963, 12.018, 11.654], [11.987, 10.199, 7.328], [2.461, 8.559, 13.048], [8.655, 8.921, 8.578]], "Sb": [[10.719, 13.091, 14.189], [7.74, 11.211, 8.928], [9.481, 3.07, 14.241], [6.637, 6.649, 10.693], [5.125, 3.28, 1.571], [10.273, 12.077, 10.19], [1.834, 6.477, 14.263], [1.228, 4.067, 11.542], [12.132, 7.814, 10.378], [10.139, 13.387, 3.57], [13.157, 11.177, 3.395], [6.669, 11.999, 2.383], [11.124, 5.122, 12.929], [3.253, 5.404, 4.52], [10.168, 7.369, 0.181], [5.669, 2.857, 6.141], [9.324, 3.286, 10.003], [12.354, 7.126, 2.066], [6.486, 8.287, 3.254], [13.855, 13.709, 10.797], [1.963, 14.159, 12.399], [5.429, 8.586, 13.932], [0.036, 5.554, 7.897], [10.868, 8.467, 4.167], [0.615, 1.698, 3.414], [2.466, 9.164, 3.404], [7.004, 4.998, 7.611], [9.599, 10.755, 12.696]], "Te": [[1.813, 11.672, 4.595], [14.063, 2.797, 13.602], [11.9, 4.431, 2.667], [11.758, 0.936, 2.138], [12.14, 3.105, 9.707], [8.011, 5.267, 1.346], [0.116, 9.485, 9.713], [8.631, 2.321, 4.375], [9.504, 6.213, 10.843], [3.29, 1.257, 10.246], [8.42, 11.805, 6.185], [6.072, 9.982, 11.499], [3.267, 3.819, 7.429], [4.318, 11.715, 0.829], [11.994, 9.261, 12.968], [9.11, 6.517, 5.186], [13.741, 3.595, 5.907], [2.24, 3.598, 2.109], [4.161, 6.738, 1.913], [0.588, 9.923, 1.413], [4.766, 7.444, 5.981], [3.288, 6.82, 9.576]]}}, "structure_relaxed_by_dft": {"cubic_cell_side_angstrom": 14.355, "positions_angstrom": {"Ge": [[1.382, 2.112, 6.882], [7.733, 0.302, 6.571], [12.716, 1.483, 11.729], [2.913, 8.363, 7.44], [5.165, 13.435, 9.28], [13.632, 13.384, 1.767], [10.763, 12.783, 7.173], [0.609, 8.045, 6.459], [6.579, 0.987, 13.704], [6.775, 1.405, 2.757], [8.934, 0.45, 9.709], [2.898, 12.022, 6.979], [10.805, 9.638, 9.097], [9.374, 4.72, 3.549], [5.04, 12.096, 12.751], [1.525, 7.77, 11.168], [1.13, 0.505, 8.873], [12.373, 7.945, 6.206]], "S": [[2.294, 0.921, 5.207], [9.918, 0.644, 7.53], [0.084, 6.136, 11.876], [10.684, 0.938, 12.541], [12.245, 6.473, 8.067], [9.059, 3.749, 7.755], [1.076, 12.739, 8.098], [5.923, 13.973, 3.83], [7.551, 9.368, 0.88], [6.723, 0.804, 8.742], [1.101, 7.489, 4.272], [7.542, 2.838, 12.864], [3.176, 4.716, 12.886], [5.872, 10.463, 3.995], [6.135, 6.363, 13.206], [4.506, 13.55, 7.047], [7.94, 0.398, 1.047], [6.24, 4.253, 10.119], [12.048, 13.363, 5.276], [3.722, 10.328, 8.201], [13.192, 12.803, 13.949], [1.345, 14.21, 1.849], [4.525, 1.371, 14.334], [5.493, 4.365, 4.228], [6.628, 13.67, 12.195], [10.967, 11.343, 2.291], [3.032, 12.032, 11.751], [11.849, 9.996, 7.149], [2.443, 8.378, 13.122], [8.681, 8.892, 8.682]], "Sb": [[10.775, 13.293, 14.143], [7.83, 11.21, 8.974], [9.434, 3.285, 0.07], [6.64, 6.598, 10.838], [5.143, 3.312, 1.599], [10.397, 12.099, 10.108], [1.849, 6.25, 14.335], [1.296, 3.963, 11.515], [12.259, 7.858, 10.426], [10.323, 13.422, 3.598], [13.338, 11.198, 3.363], [6.767, 12.103, 2.386], [11.092, 5.133, 12.899], [3.184, 5.526, 4.459], [10.06, 7.444, 14.282], [5.527, 2.87, 6.241], [9.332, 3.149, 10.134], [11.746, 7.623, 2.268], [7.027, 8.428, 3.102], [13.972, 13.693, 10.817], [1.979, 14.157, 12.467], [5.474, 8.657, 13.995], [0.245, 5.636, 7.803], [9.759, 8.76, 4.128], [0.694, 1.618, 3.471], [2.639, 9.27, 3.337], [6.922, 4.964, 7.819], [9.609, 10.983, 12.656]], "Te": [[2.05, 11.817, 4.526], [14.143, 2.705, 13.579], [11.867, 4.845, 2.739], [11.903, 0.994, 2.143], [12.173, 2.938, 9.656], [7.936, 5.362, 1.478], [0.184, 9.532, 9.861], [8.746, 2.297, 4.364], [9.506, 6.528, 10.987], [3.307, 1.182, 10.307], [8.328, 11.908, 6.23], [6.051, 10.024, 11.537], [3.228, 3.831, 7.619], [4.36, 11.882, 0.868], [11.907, 9.408, 13.099], [9.192, 6.407, 5.545], [13.828, 3.627, 5.927], [2.253, 3.518, 2.099], [4.054, 6.692, 1.841], [0.681, 10.038, 1.363], [4.792, 7.52, 5.86], [3.355, 6.852, 9.586]]}}, "run_times": ["melt and quench on a learned NEP in LAMMPS, and an anneal on PET-MAD-S 1.6, 6 runs (96 to 102 atoms): 700 to 1,169 s each on 4 vCPUs (AMD EPYC, Intel Xeon).", "r²SCAN+rVV10 relaxation in VASP, 6 runs (96 to 102 atoms): 509 to 1,140 s each on 16 vCPUs (AMD EPYC, Intel Xeon).", "r²SCAN response to a field in VASP, with no result, 2 runs: 82 to 11,116 s each on 16 vCPUs (AMD EPYC, Intel Xeon).", "r²SCAN+rVV10 elastic constants in VASP, 6 runs (96 to 102 atoms): 814 to 1,877 s each on 16 vCPUs (AMD EPYC).", "HSE06 levels in VASP, 4 runs (96 to 102 atoms): 146 to 293 s each on 16 vCPUs (AMD EPYC, Intel Xeon).", "r²SCAN optical spectrum in VASP, 4 runs (96 to 102 atoms): 396 to 796 s each on 16 vCPUs (AMD EPYC, Intel Xeon).", "r²SCAN response to a field in VASP, 2 runs (98 to 102 atoms): 2,841 to 3,384 s each on 16 vCPUs (AMD EPYC).", "r²SCAN+rVV10 force constants in VASP, 2 runs (98 to 102 atoms): 651 to 781 s each on 16 vCPUs (AMD EPYC)."]}